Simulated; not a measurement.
{"material": "amorphous SiO₂/largely crystalline HfO₂ with an oxide layer of 75% Li and 25% Ba", "family": "dipole layers between amorphous silica and largely crystalline hafnia", "design": {"dopant": "Li", "codopant": "Ba", "share": 25}, "added_cations_1e14_per_cm2": {"Ba": 1.81, "Li": 5.44}, "method": "Learned potentials made this structure. NEP89 quenched the two films, and PET-MAD relaxed them, and then, with every mass set to 25 u, melted the middle of the stack at 5000 K, held it at 3200 K for 4.5 ps, cooled it to 1400 K in 9 ps and then to 100 K, and relaxed it. r²SCAN at 500 eV (PAW, Γ point, dipole correction) then relaxed it for up to 12 steps, towards 0.12 eV/Å. Atoms tagged 0 stayed where the potentials put them, and those tagged 2 moved as one body. The undoped stacks' and crystalline oxides' values were calculated beforehand in the DFT code, with the same PAW files. A threshold shift is the vacuum step of a blank, which is the same stack with a layer of HfO₂, less this stack's.", "check_against_measurements": "This method missed its check: for six elements, differences between mean shifts were 0.32 V off, where 0.25 was allowed and predicting no change gives 0.44. That supports a large change's direction, and not its size. The other quantities are unchecked. No measured shift was compared for Ba. No measured shift was compared for Li.", "limits": "There is no silicon channel, gate metal or fixed charge, and the layer was put at the interface by hand. The potentials have no explicit long-range electrostatics. PET-MAD's energies favour large dipoles more than r²SCAN's do, so it probably exaggerates differences between layers. The slab's free faces can set its gap. The melt's height is fixed by an assumed volume for each oxide, which the added thickness mostly repeats.", "note": "This is one small glass. Its step scatters from glass to glass by 0.6 to 1.2 V, depending on the layer, so only the mean of many is a prediction. A state's shares are as the DFT code divides it among the atoms, and another division would give other shares.", "zero_of_the_shifts": "The blank only adds HfO₂ to HfO₂, which should shift nothing, yet its vacuum step lies 0.26 ± 0.05 V from that of the stack with no layer, for an unknown cause. So the zero of these shifts is unsure by about that much, and those from the blank were mostly more negative than the measured ones.", "threshold_shift_of_all_cells_V": {"mean": -1.077, "standard_error": 0.077, "cells": 126, "mean_from_the_stack_with_no_layer": -0.805}, "r2SCAN": {"vacuum_step_hafnia_less_silica_eV": -1.233, "slab_gap_eV": 4.172, "highest_filled_state_shares": {"O": 0.93, "Si": 0.04, "Hf": 0.0, "Li": 0.02, "Ba": 0.0}, "lowest_empty_state_shares": {"O": 0.39, "Si": 0.0, "Hf": 0.61, "Li": 0.0, "Ba": 0.0}, "threshold_shift_V": -0.589, "largest_force_left_eV_per_angstrom": 0.062, "dopants": {"Ba": {"effective_coordination_number": 6.34, "oxygen_bond_angstrom": 2.753, "share_of_its_oxygens_on_Si": 0.69, "share_of_its_oxygens_on_Hf": 0.38}, "Li": {"effective_coordination_number": 2.64, "oxygen_bond_angstrom": 1.902, "share_of_its_oxygens_on_Si": 0.62, "share_of_its_oxygens_on_Hf": 0.44}}, "Si_O_Si_bridges": 44, "oxygens_on_one_Si": 8, "O_O_bonds": 0}, "structure_from_the_learned_potentials": {"cell_angstrom": [10.5, 10.5, 28.0], "elements": "O O Si O O O O O O Si Si Si Si O O Si O Si O O O Si Si O O Si O O Si O O O O Si O Si Si O O Si O O O O O O O O Si O O O Si O O O O Si Si Si Si O Si Si O O O O O Si O O Hf O O Hf O Hf Hf O O O Hf Hf O O Hf O Hf O Hf O O O Hf O Hf O O O O O Hf O O O O O O O O O O O O O O O O Hf O O Hf Hf O O O Hf O O Hf Hf O O O Hf O O Hf Hf O Hf Hf Hf O Li Ba Li O O O Li Li Li Li Ba O", "tags": "1100100101001000111011101110101010011110011010010110010101100001001110102121212121212111222222121111122122221112111121111112112222112222122121221111111111111", "positions_angstrom": [[3.149, 4.555, 9.783], [4.454, 8.423, 9.996], [0.344, 5.976, 6.302], [9.718, 9.804, 5.491], [4.364, 2.272, 10.465], [4.152, 6.838, 7.989], [7.251, 0.693, 5.375], [9.561, 5.196, 14.076], [0.529, 8.757, 7.61], [6.864, 10.129, 11.489], [0.458, 9.596, 8.982], [3.5, 6.407, 6.562], [5.542, 5.249, 12.238], [6.832, 5.11, 6.852], [0.654, 3.058, 8.034], [5.507, 4.121, 6.721], [6.839, 10.353, 9.89], [9.468, 8.58, 11.238], [8.24, 5.531, 9.314], [6.113, 8.684, 7.995], [1.383, 2.709, 10.39], [4.576, 3.683, 9.78], [8.451, 4.566, 13.152], [4.323, 5.068, 6.105], [0.028, 8.037, 15.403], [1.836, 9.335, 11.454], [4.461, 4.495, 13.228], [5.189, 3.599, 8.229], [0.23, 2.118, 9.325], [5.562, 2.706, 5.849], [6.932, 5.21, 13.086], [8.28, 10.356, 7.578], [9.322, 2.079, 9.976], [6.818, 10.139, 8.262], [4.544, 0.043, 5.459], [1.755, 4.303, 10.589], [2.803, 4.536, 13.58], [6.481, 1.702, 14.914], [9.585, 9.24, 9.778], [5.759, 1.071, 6.012], [3.595, 9.379, 7.609], [0.308, 9.013, 12.108], [6.926, 1.041, 12.316], [9.48, 6.137, 7.232], [2.484, 3.105, 14.193], [8.721, 3.647, 7.582], [3.735, 7.748, 5.6], [1.638, 8.943, 9.885], [0.486, 8.895, 5.975], [0.446, 5.167, 10.064], [9.401, 6.982, 11.19], [1.92, 6.02, 6.78], [4.563, 8.34, 8.413], [8.867, 4.47, 11.555], [1.916, 9.595, 5.531], [5.638, 4.534, 10.778], [0.292, 7.362, 5.406], [4.506, 8.205, 11.582], [7.622, 1.5, 13.78], [8.717, 0.44, 6.107], [3.476, 9.358, 5.981], [0.119, 4.393, 5.824], [10.071, 3.192, 6.818], [9.407, 5.538, 10.465], [9.642, 1.796, 6.105], [0.574, 0.648, 8.606], [2.251, 0.342, 11.525], [1.992, 4.738, 12.151], [8.832, 0.513, 14.113], [8.234, 5.179, 7.719], [8.126, 9.181, 11.912], [5.866, 0.78, 7.608], [6.561, 5.89, 21.098], [5.104, 6.796, 12.043], [4.812, 7.004, 20.807], [6.495, 7.047, 17.406], [6.559, 4.517, 22.57], [4.773, 4.334, 18.411], [1.313, 3.226, 22.198], [3.129, 8.288, 15.051], [3.063, 4.517, 22.569], [6.576, 0.465, 18.931], [8.312, 8.477, 22.194], [3.064, 1.817, 17.462], [1.314, 9.732, 20.612], [1.398, 0.26, 14.165], [8.163, 4.311, 18.41], [6.432, 3.16, 18.581], [3.06, 5.89, 21.096], [3.061, 9.767, 22.57], [10.062, 0.644, 21.094], [10.062, 4.52, 22.571], [3.062, 2.076, 22.625], [6.562, 7.326, 22.623], [1.154, 9.738, 18.552], [1.313, 4.481, 20.614], [9.878, 6.961, 17.008], [8.399, 2.932, 17.048], [4.556, 3.059, 16.762], [8.009, 0.267, 16.839], [4.72, 8.108, 17.262], [8.31, 4.482, 20.615], [8.312, 3.226, 22.198], [8.075, 8.195, 16.742], [10.062, 2.078, 22.622], [3.061, 7.326, 22.621], [4.812, 1.755, 20.808], [10.062, 7.329, 22.622], [1.432, 3.067, 17.196], [10.042, 5.305, 18.852], [6.634, 8.44, 18.848], [8.31, 9.731, 20.61], [1.528, 0.382, 16.884], [9.998, 0.354, 18.988], [3.058, 0.242, 18.973], [3.187, 3.118, 18.963], [8.311, 7.006, 20.807], [3.136, 5.722, 18.811], [6.49, 5.679, 18.936], [6.664, 1.72, 17.034], [10.037, 8.342, 18.438], [8.278, 2.971, 13.479], [1.57, 9.361, 15.449], [6.561, 0.641, 21.098], [2.044, 8.356, 17.431], [4.779, 0.558, 17.036], [10.061, 9.77, 22.564], [1.313, 8.476, 22.194], [4.811, 9.728, 20.613], [1.313, 1.758, 20.807], [8.308, 9.634, 18.424], [1.475, 4.566, 18.454], [4.813, 4.479, 20.612], [6.562, 2.076, 22.624], [6.562, 9.767, 22.569], [4.812, 8.474, 22.196], [4.947, 5.675, 16.684], [8.311, 1.757, 20.806], [3.061, 0.641, 21.098], [3.132, 6.867, 16.427], [1.311, 7.006, 20.806], [4.947, 9.698, 18.488], [10.061, 5.892, 21.098], [4.813, 3.225, 22.196], [1.21, 5.925, 16.917], [8.515, 9.622, 15.411], [3.888, 1.234, 13.205], [0.564, 6.325, 14.249], [2.981, 8.373, 12.12], [5.496, 9.421, 12.08], [8.187, 5.741, 16.991], [2.833, 1.384, 10.155], [4.918, 4.243, 15.34], [7.953, 2.85, 10.736], [10.397, 0.118, 13.133], [0.024, 2.521, 15.201], [2.576, 5.738, 14.627]]}, "structure_after_r2SCAN": {"cell_angstrom": [10.5, 10.5, 28.0], "elements": "O O Si O O O O O O Si Si Si Si O O Si O Si O O O Si Si O O Si O O Si O O O O Si O Si Si O O Si O O O O O O O O Si O O O Si O O O O Si Si Si Si O Si Si O O O O O Si O O Hf O O Hf O Hf Hf O O O Hf Hf O O Hf O Hf O Hf O O O Hf O Hf O O O O O Hf O O O O O O O O O O O O O O O O Hf O O Hf Hf O O O Hf O O Hf Hf O O O Hf O O Hf Hf O Hf Hf Hf O Li Ba Li O O O Li Li Li Li Ba O", "tags": "1100100101001000111011101110101010011110011010010110010101100001001110102121212121212111222222121111122122221112111121111112112222112222122121221111111111111", "positions_angstrom": [[3.129, 4.574, 9.709], [4.445, 8.449, 9.991], [0.344, 5.976, 6.302], [9.718, 9.804, 5.491], [4.347, 2.327, 10.482], [4.152, 6.838, 7.989], [7.251, 0.693, 5.375], [9.501, 5.231, 14.084], [0.529, 8.757, 7.61], [6.85, 10.143, 11.467], [0.458, 9.596, 8.982], [3.5, 6.407, 6.562], [5.51, 5.299, 12.206], [6.832, 5.11, 6.852], [0.654, 3.058, 8.034], [5.507, 4.121, 6.721], [6.83, 10.355, 9.876], [9.455, 8.599, 11.215], [8.228, 5.549, 9.304], [6.113, 8.684, 7.995], [1.384, 2.73, 10.372], [4.564, 3.718, 9.762], [8.412, 4.62, 13.123], [4.323, 5.068, 6.105], [-0.067, 8.08, 15.252], [1.822, 9.366, 11.427], [4.428, 4.532, 13.181], [5.189, 3.599, 8.229], [0.233, 2.114, 9.326], [5.562, 2.706, 5.849], [6.905, 5.276, 13.042], [8.28, 10.356, 7.578], [9.334, 2.065, 9.995], [6.818, 10.139, 8.262], [4.544, 0.043, 5.459], [1.74, 4.33, 10.52], [2.761, 4.565, 13.499], [6.382, 1.743, 14.793], [9.567, 9.252, 9.754], [5.759, 1.071, 6.012], [3.595, 9.379, 7.609], [0.289, 9.055, 12.077], [6.911, 1.086, 12.23], [9.48, 6.137, 7.232], [2.432, 3.131, 14.1], [8.721, 3.647, 7.582], [3.735, 7.748, 5.6], [1.615, 8.909, 9.878], [0.486, 8.895, 5.975], [0.425, 5.184, 9.996], [9.4, 7.002, 11.175], [1.92, 6.02, 6.78], [4.563, 8.34, 8.413], [8.881, 4.507, 11.546], [1.916, 9.595, 5.531], [5.604, 4.602, 10.744], [0.292, 7.362, 5.406], [4.48, 8.248, 11.577], [7.56, 1.55, 13.705], [8.717, 0.44, 6.107], [3.476, 9.358, 5.981], [0.119, 4.393, 5.824], [10.071, 3.192, 6.818], [9.404, 5.563, 10.44], [9.642, 1.796, 6.105], [0.574, 0.648, 8.606], [2.255, 0.369, 11.416], [1.972, 4.791, 12.07], [8.776, 0.572, 14.038], [8.234, 5.179, 7.719], [8.108, 9.194, 11.893], [5.866, 0.78, 7.608], [6.432, 5.926, 20.938], [5.073, 6.844, 12.047], [4.683, 7.04, 20.647], [6.378, 7.09, 17.253], [6.431, 4.553, 22.41], [4.654, 4.381, 18.255], [1.185, 3.262, 22.038], [3.031, 8.329, 14.934], [2.934, 4.554, 22.408], [6.446, 0.508, 18.772], [8.184, 8.513, 22.034], [2.938, 1.879, 17.321], [1.186, 9.768, 20.451], [1.356, 0.294, 14.022], [8.04, 4.356, 18.252], [6.307, 3.206, 18.43], [2.932, 5.926, 20.935], [2.933, 9.803, 22.41], [9.933, 0.68, 20.934], [9.933, 4.556, 22.41], [2.933, 2.112, 22.464], [6.433, 7.362, 22.462], [1.028, 9.792, 18.396], [1.185, 4.517, 20.454], [9.746, 6.994, 16.832], [8.29, 2.963, 16.916], [4.43, 3.107, 16.615], [7.88, 0.296, 16.69], [4.604, 8.148, 17.127], [8.181, 4.518, 20.455], [8.184, 3.262, 22.037], [7.959, 8.23, 16.581], [9.933, 2.114, 22.462], [2.932, 7.362, 22.46], [4.683, 1.791, 20.647], [9.933, 7.365, 22.462], [1.299, 3.117, 17.072], [9.912, 5.36, 18.698], [6.514, 8.485, 18.687], [8.182, 9.767, 20.45], [1.399, 0.44, 16.733], [9.868, 0.395, 18.83], [2.935, 0.302, 18.818], [3.067, 3.171, 18.816], [8.183, 7.042, 20.646], [3.016, 5.778, 18.643], [6.364, 5.723, 18.784], [6.553, 1.755, 16.915], [9.922, 8.387, 18.254], [8.203, 3.022, 13.406], [1.471, 9.401, 15.315], [6.433, 0.677, 20.937], [1.944, 8.41, 17.307], [4.653, 0.594, 16.875], [9.932, 9.806, 22.403], [1.184, 8.513, 22.034], [4.683, 9.764, 20.453], [1.185, 1.794, 20.647], [8.191, 9.659, 18.264], [1.343, 4.626, 18.298], [4.684, 4.515, 20.452], [6.434, 2.112, 22.463], [6.434, 9.804, 22.409], [4.684, 8.51, 22.036], [4.845, 5.719, 16.538], [8.183, 1.793, 20.646], [2.933, 0.677, 20.938], [3.035, 6.914, 16.313], [1.183, 7.042, 20.645], [4.814, 9.747, 18.327], [9.932, 5.928, 20.938], [4.684, 3.261, 22.036], [1.086, 5.975, 16.769], [8.404, 9.643, 15.273], [3.87, 1.28, 13.131], [0.527, 6.338, 14.176], [2.961, 8.414, 12.109], [5.483, 9.455, 12.072], [8.059, 5.773, 16.839], [2.854, 1.409, 10.063], [4.84, 4.299, 15.224], [8.006, 2.809, 10.845], [10.324, 0.168, 13.039], [-0.035, 2.546, 15.066], [2.507, 5.765, 14.535]]}, "run_times": ["melt and quench of 2 cells with the learned potential PET-MAD, 64 runs (157 atoms): 1,957 to 4,808 s each on 4 vCPUs (AMD EPYC, Intel Xeon).", "r²SCAN relaxation, 126 runs (157 atoms): 85 to 944 s each on 16 vCPUs (AMD EPYC, Intel Xeon).", "HSE06 single point, 4 runs (157 atoms): 383 to 562 s each on 16 vCPUs (AMD EPYC)."]}